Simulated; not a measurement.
{"formula": "K2AlH4F", "space_group": "P4/mmm", "property": "refractive index and optical absorption", "method": {"name": "r²SCAN by independent particles, moved to HSE06's gap, without excitons, local fields, phonons or spin–orbit coupling", "program": "dft", "known_error": "In our tests on 54 crystals with direct gaps over 1.2 eV, it missed the refractive index measured below the gap by 3% on average, while Abbe numbers were about a quarter too high, and absorption near the edge was often only half the measured."}, "notes": ["The onsets share the error of HSE06's gap. In our tests on 150 semiconductors to which it gave 1 to 4 eV, HSE06 missed the measured gap by 0.3 eV on average, and was up to about 1 eV too narrow in ionic ones.", "The remaining notes are on the crystal's structure and ground state.", "The gap in r²SCAN is typically 20 to 30% too narrow, by our tests."], "structure": {"cell": {"a": 5.795, "c": 3.79}, "sites": [["K", "2e", 0, 0.5, 0.5], ["Al", "1a", 0, 0, 0], ["H", "4j", 0.211, 0.211, 0], ["F", "1b", 0, 0, 0.5]], "relaxed_in": "r²SCAN", "starting_structure": "a calculated one, made by putting other elements into a structure from the Materials Project or the Crystallography Open Database and relaxing it with the learned potential PET-OMat"}, "values": {"refractive_index_at_long_wavelengths": 1.56, "electronic_permittivity": 2.42, "refractive_index_at_589_nm": 1.58, "refractive_index_at_589_nm_by_polarisation": {"across c": 1.61, "along c": 1.53}, "birefringence_at_long_wavelengths": 0.065, "birefringence_at_589_nm": 0.077, "abbe_number": 30, "onset_of_direct_absorption_at_1_per_μm_eV": 4.36, "onset_above_band_gap_eV": 1.27, "onset_of_direct_absorption_at_10_per_μm_eV": 5.26, "direct_absorption_at_589_nm_per_μm": 0, "efficiency_of_an_ideal_solar_cell_0.5_μm_thick_by_direct_absorption_percent": 0.0}, "ground_state": {"method": "r²SCAN", "program": "dft", "energy_above_hull_meV_per_atom": 38, "magnetic_order": "none"}, "notes_on_the_results": {"notes": ["Every transition is moved up by 0.61 eV, which makes the least direct gap 3.72 eV, as in HSE06. The band gap in HSE06 is 3.09 eV, and without phonons nothing is absorbed between the two.", "The transition across r²SCAN's least direct gap, at Γ, is forbidden or nearly so: its Kane energy 2|p|²/m is under 0.01 eV. The first transition at that point whose mean Kane energy is 1 eV or more lies 1.33 eV higher.", "Direct absorption that is under 1 per μm, but can still matter in a thick piece, begins at the least direct gap of 3.72 eV.", "Some polarisation reaches 1 per μm at 4.25 eV, and at 6.15 eV all of them do, a spread of 1.90 eV. By axis, it is first reached at 4.25 eV across c and 6.15 eV along c.", "Up to 11 eV, the mean ε₂, smoothed by 0.1 eV, has peaks of 0.93 at 6.3 eV, 3.3 at 7.7 eV, 2.4 at 9.6 eV and 2.0 at 10.6 eV.", "Sunlight (AM1.5G) offers 1.4 mA/cm² above the band gap of 3.09 eV, of which a film 500 nm thick on a mirror, with no reflection at its front, absorbs 0.0 by direct transitions. With only the radiative loss of a perfect absorber with that gap, a film's efficiency would be 0.0%. With so indirect a gap a real film also absorbs with a phonon's help, as silicon does, and could be far more efficient."]}, "run_times": {"this_property": ["HSE06 single point (8 atoms, 64 k-points): 4 s on 16 vCPUs (AMD EPYC).", "r²SCAN single point with independent-particle optics (8 atoms, 128 k-points, 43 bands, k·p interpolation between the k-points): 23 s on 4 vCPUs (Intel Xeon).", "r²SCAN single point with independent-particle optics (8 atoms, 128 k-points, 1 k-point for the optics, 14 empty bands): 7 s on 4 vCPUs (Intel Xeon).", "Together these used 3.1 vCPU-minutes."]}}